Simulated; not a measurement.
{"formula": "Sr2Pt3Al4Si", "space_group": "P-4m2", "property": "plasma frequency and Fermi velocity", "method": {"name": "r²SCAN", "program": "The DFT code and BoltzTraP2 26.3.1", "known_error": "In our tests on 28 metals, its plasma frequencies missed the measured ones by 13% in the median and were mostly too high, most of all in the magnets Fe and FeSn, at 1.7 and 2.6 times the measured."}, "notes": ["BoltzTraP2 interpolated the bands from 1650 irreducible k-points. The sums over the Fermi surface are at 300 K, without spin–orbit coupling. The plasma frequency is Drude's, unscreened. All electrons are taken to have one mean free path λ, which isn't calculated. Correlations that make electrons heavier are left out."], "structure": {"cell": {"a": 4.325, "c": 10.547}, "sites": [["Sr", "2g", 0, 0.5, 0.2457], ["Pt", "1a", 0, 0, 0], ["Pt", "2g", 0, 0.5, 0.6268], ["Al", "1c", 0.5, 0.5, 0.5], ["Al", "1d", 0, 0, 0.5], ["Al", "2g", 0, 0.5, 0.8692], ["Si", "1b", 0.5, 0.5, 0]], "relaxed_in": "r²SCAN", "starting_structure": "a calculated one from the Alexandria database"}, "values": {"plasma_frequency_eV": 4.83, "rms_fermi_velocity_1e5_m_per_s": 6.07, "resistivity_times_mean_free_path_1e-16_ohm_m2": 13.6, "lowest_plasma_frequency_eV": 2.25, "highest_plasma_frequency_eV": 5.7, "resistivity_times_mean_free_path_along_best_axis_1e-16_ohm_m2": 9.91, "resistivity_times_mean_free_path_along_worst_axis_1e-16_ohm_m2": 52.0}, "ground_state": {"method": "r²SCAN", "program": "dft", "energy_above_hull_meV_per_atom": 112, "magnetic_order": "none"}, "notes_on_the_results": {"notes": ["The plasma frequency is 5.70 eV in the ab plane and 2.25 along c, with a root mean square of 4.83. On their own k-mesh, these sums have 0.48 states per eV and atom at the Fermi level.", "The resistivity times λ is 9.91 × 10⁻¹⁶ Ω m² in the ab plane and 52.0 along c, with a harmonic mean of 13.6."]}, "run_times": {"this_property": ["r²SCAN single point with band energies (10 atoms, 256 k-points, bands at 50 k-points): 19 s on 4 vCPUs (AMD EPYC).", "r²SCAN single point with band energies, 9 runs (10 atoms, 256 k-points): from 12 s (bands at 252 k-points) to 30 s (bands at 825 k-points) on 16 vCPUs (AMD EPYC), summing to 2.8 min.", "BoltzTraP2, band interpolation and Boltzmann transport, 5 runs (10 atoms, 7 bands): from 5 s (50 irreducible k-points) to 25 s (1,650 irreducible k-points) on 4 vCPUs (AMD EPYC), summing to 51 s.", "Together these used 50 vCPU-minutes."]}}